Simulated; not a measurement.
{"formula": "NaTcCl4", "space_group": "P-1", "property": "electric field gradients and quadrupole couplings", "method": {"name": "r²SCAN+rVV10", "program": "dft", "known_error": "In our tests on 74 crystals, none a known magnet or with a U, 83 quadrupole couplings lay typically 10% from the measured ones, but small ones can be far off, and in four salts with nearly degenerate d orbitals Fe's Mössbauer splittings were mostly 1.6 to 3 times too large."}, "notes": ["The gradients are for atoms at rest. Vzz is the tensor's principal value of largest size. A coupling is the size of eQVzz/h, for the isotope's tabulated quadrupole moment Q (Stone, IAEA, INDC(NDS)-0833, 2021). A site's number counts its element's sites in the structure's order.", "The gradients are those of the magnetic state, whose order, uneven filling of the orbitals or slight distortion can give a site a gradient or an asymmetry that the structure's symmetry forbids. Where it makes a site's atoms differ, the largest is given. An NQR line leaves out the hyperfine field of that order, which would split it.", "The remaining notes are on the crystal's structure and ground state.", "Without a U, the gap in r²SCAN+rVV10 of a compound with moments on an open d shell can be several times too narrow.", "r²SCAN+rVV10 can choose the wrong magnetic order, or give one to a crystal that really has none."], "caution": "Some of these results are doubtful; see the notes after them.", "structure": {"cell": {"a": 7.585, "b": 7.054, "c": 7.891, "alpha": 77.41, "beta": 49.21, "gamma": 62.13}, "sites": [["Na", "2i", 0.0358, 0.2334, 0.494], ["Tc", "2i", 0.4962, 0.6544, 0.5035], ["Cl", "2i", 0.0577, 0.8855, 0.7656], ["Cl", "2i", 0.068, 0.4174, 0.7547], ["Cl", "2i", 0.4616, 0.8194, 0.2303], ["Cl", "2i", 0.4733, 0.3509, 0.2209]], "relaxed_in": "r²SCAN+rVV10", "starting_structure": "a calculated one from the Alexandria database"}, "values": {"sites": {"Na": {"Vzz_1e21_V_per_m2": -0.22, "asymmetry": 0.97, "isotope": "23Na", "quadrupole_coupling_size_MHz": 0.545, "highest_NQR_line_MHz": 0.313}, "Tc": {"Vzz_1e21_V_per_m2": 22.9, "asymmetry": 0.03, "isotope": "99Tc", "quadrupole_coupling_size_MHz": 71.5, "highest_NQR_line_MHz": 11.9}, "Cl1": {"Vzz_1e21_V_per_m2": 15.0, "asymmetry": 0.19, "Vzz_axis": "towards a neighbouring Tc", "isotope": "35Cl", "quadrupole_coupling_size_MHz": 29.7, "highest_NQR_line_MHz": 15.0}, "Cl2": {"Vzz_1e21_V_per_m2": 15.0, "asymmetry": 0.19, "Vzz_axis": "towards a neighbouring Tc", "isotope": "35Cl", "quadrupole_coupling_size_MHz": 29.6, "highest_NQR_line_MHz": 14.9}, "Cl3": {"Vzz_1e21_V_per_m2": 15.0, "asymmetry": 0.2, "Vzz_axis": "towards a neighbouring Tc", "isotope": "35Cl", "quadrupole_coupling_size_MHz": 29.6, "highest_NQR_line_MHz": 14.9}, "Cl4": {"Vzz_1e21_V_per_m2": 15.1, "asymmetry": 0.18, "Vzz_axis": "towards a neighbouring Tc", "isotope": "35Cl", "quadrupole_coupling_size_MHz": 29.8, "highest_NQR_line_MHz": 15.0}}}, "ground_state": {"method": "r²SCAN+rVV10", "program": "dft", "energy_above_hull_meV_per_atom": 45, "magnetic_order": "antiferromagnetic"}, "notes_on_the_results": {"notes": ["By Löwdin's projections, Cl1's p orbital along the axis of Vzz holds 1.63 electrons, and the two across it 1.90 each on average; Cl2's p orbital along the axis of Vzz holds 1.63 electrons, and the two across it 1.90 each on average; Cl4's p orbital along the axis of Vzz holds 1.63 electrons, and the two across it 1.90 each on average. These counts move charge from anions to cations, so they compare only between sites with like neighbours, and to about 0.03 electron. In our tests such counts followed large changes of a gradient, but not always those of about 10%.", "Where the asymmetry is near 1, Vzz's sign and axis say little.", "The remaining notes are on the crystal's structure and ground state.", "The crystal's relaxation moved far from the starting structure."]}, "run_times": {"this_property": ["r²SCAN+rVV10 single point with electric field gradients (12 atoms, 150 k-points, spin-polarised): 83 s on 16 vCPUs (Intel Xeon).", "r²SCAN+rVV10 single point (12 atoms, 150 k-points, spin-polarised): 97 s on 16 vCPUs (Intel Xeon).", "Together these used 48 vCPU-minutes."]}}